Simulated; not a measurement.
{"formula": "Ba2(BO3)Br", "space_group": "P-3m1", "property": "point defect", "of": {"defect": "Be on B's site"}, "method": {"name": "HSE06 supercell at one k-point, with the atoms held where r²SCAN left them after a search in PBEsol, and corrected for its size", "program": "VASP 6.6.1, with our DFT code for the band gap and the permittivities, and pydefect 0.10.1 for the correction", "known_error": "Only two deep acceptors' levels were checked, which were 0.06 and 0.13 eV deeper than measured; it binds localised holes less deeply than our study in r²SCAN, by up to 2 eV in the widest gaps."}, "notes": ["Charges from +1 to −1 were calculated, in a supercell of 56 atoms whose images lie 11.1 Å apart. There, at one mean-value k-point, away from Γ, VASP relaxed eight defect structures with PBEsol, and then, with r²SCAN, the best at each charge that the defect held. A relaxation stops, often at its first step in the second functional, once it is predicted to gain under 4 meV more in the first or 8 meV in the second, and that gain is counted. One that runs out of steps may have up to 50 meV left. The size correction (after Kumagai and Oba) uses a static permittivity of 7.5 to 9.5 by axis.", "This Be has no valence electron left to give once the defect's charge is −1, so at +1 the further holes are on the host's atoms. Only the nearest neighbours are listed, so longer bonds may be left out.", "The remaining notes are on the crystal's structure and ground state.", "The gap in r²SCAN is typically 20 to 30% too narrow, by our tests."], "caution": "Some of these results are doubtful; see the notes after them.", "values": {"host_band_gap_eV": 4.89, "stable_charges": [1, 0, -1], "further_charges_may_be_stable": true, "transition_levels": [{"charges": "+1/0", "above_valence_band_eV": 0.49, "below_conduction_band_eV": 4.4}, {"charges": "0/-1", "above_valence_band_eV": 0.95, "below_conduction_band_eV": 3.94}]}, "structure": {"cell": {"a": 5.527, "c": 11.089}, "sites": [["Ba", "2d", "1/3", "2/3", 0.0733], ["Ba", "2d", "1/3", "2/3", 0.7019], ["B", "2c", 0, 0, 0.1322], ["O", "6i", 0.1449, 0.8551, 0.8681], ["Br", "2d", "1/3", "2/3", 0.3874]], "relaxed_in": "r²SCAN", "starting_structure": "a calculated one from the Open Quantum Materials Database"}, "ground_state": {"method": "r²SCAN", "program": "our DFT code", "energy_above_hull_meV_per_atom": 0, "magnetic_order": "none"}, "notes_on_the_results": {"notes": ["VASP then ran HSE06 on four of the defect's structures and on the perfect cell, with the atoms held. Those are the states that were stable in r²SCAN or might become so, and the hybrid hasn't tested any other charge. The valence-band top is the perfect cell's highest level, moved by r²SCAN's step from its k-point to the true top, and the gap of 4.9 eV is HSE06's by our DFT code.", "As the Fermi level rises through the gap, the defect's charge goes from +1 to 0, then −1. (+1/0) lies 0.49 eV above the valence-band top and 4.40 eV below the conduction-band bottom. (0/−1) lies 0.95 eV above the valence-band top and 3.94 eV below the conduction-band bottom.", "Counting from the valence-band top, the study from r²SCAN's energies, in the same gap, has (0/−1) at 1.36 eV. That study's energy at a charge of 0 isn't plain r²SCAN's, whose self-interaction tends to spread a carrier. The trapped hole's energy is taken from its orbital, as calculated in the same structure without that carrier.", "At a charge of −1, it has 3 O at 1.54 Å, where B had 3 O at 1.39 Å. At a charge of 0, with one unpaired electron and 93% of the atoms' spin on two O, it has 3 O at 1.48 to 1.53 Å, where B had 3 O at 1.39 Å. At a charge of +1, it has 3 O at 1.41 to 1.54 Å, where B had 3 O at 1.39 Å, and lies 0.3 Å off the site, and two O have formed a bond of 1.55 Å.", "With self-interaction taken out, the study in r²SCAN traps a hole 1.36 eV from the valence-band top, at a charge of 0. Methods can differ by half an eV or more on such a carrier, even on one structure.", "No starting structure put a second hole into the first one's distortion, so a state with two may lie lower than any here, which would deepen its level or add one.", "In the study in r²SCAN, the last hole at a charge of +1 is bound hardly more deeply, if at all, than one that traps itself in the perfect crystal, which gains 0.50 eV with its self-interaction avoided. So it may belong or pass to the host, and that charge may not be stable. HSE06 often makes so wide a gap too narrow, by a few tenths of an eV or, in the widest, by over 2 eV, so levels may lie further from one edge or both than is given, and one just inside the true gap may be missed."]}, "run_times": {"this_property": ["Our DFT code, r²SCAN single point (14 atoms, 36 k-points): 6 s on 4 vCPUs (Intel Xeon).", "Our DFT code, HSE06 single point with band energies (14 atoms, 36 k-points, bands at 1 k-point): 27 s on 16 vCPUs (Intel Xeon).", "Our DFT code, r²SCAN single point with band energies (14 atoms, 81 k-points, bands at 4 k-points): 6 s on 4 vCPUs (Intel Xeon).", "Our DFT code, r²SCAN DFPT Γ-point phonons, permittivity and Born charges with their ground state (14 atoms, 36 k-points, further k-points of its own for the field's response): 22 s on 16 vCPUs (AMD EPYC).", "pydefect, finite-size charge corrections, 13 runs: 1 to 4 s each on 4 vCPUs, summing to 35 s.", "Its runs, timed or not, include those on the perfect crystal, and the semilocal search for the defect's structures."]}}